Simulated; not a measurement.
{"formula": "Au8In3Sn", "space_group": "Cm", "property": "Mössbauer parameters", "of": {"nucleus": "119Sn"}, "method": {"name": "r²SCAN", "program": "dft", "known_error": "In our tests its isomer shifts missed 27 measured ones by 0.12 mm/s on average, and its splittings were typically a quarter off, and too large for tin(II)."}, "notes": ["The parameters are for atoms at rest. Velocities are for the γ ray of 23.87 keV. The splitting has the sign of eQVzz, for the excited level's tabulated quadrupole moment Q of −132 mb (Stone, IAEA, INDC(NDS)-0833, 2021).", "The isomer shift is against CaSnO₃ or SnO₂, from the density at the nucleus by a straight line that is fitted to the measured shifts of 27 sites. How well it ranks similar crystals hasn't been tested.", "Spin–orbit coupling is left out, which can move the gradients at and beside Au, In and Sn. In our tests it moved some heavy elements' by next to nothing, and Bi's in Bi₂Se₃ by over half."], "structure": {"cell": {"a": 10.829, "b": 8.833, "c": 6.886, "beta": 128.11}, "sites": [["Au", "2a", 0, 0, 0], ["Au", "2a", 0.1921, 0, 0.8452], ["Au", "2a", 0.4688, 0, 0.8737], ["Au", "2a", 0.6891, 0, 0.4064], ["Au", "4b", 0.2001, 0.2629, 0.1302], ["Au", "4b", 0.4697, 0.2582, 0.6175], ["In", "2a", 0.9293, 0, 0.3098], ["In", "4b", 0.2775, 0.2722, 0.7612], ["Sn", "2a", 0.4182, 0, 0.3563]], "relaxed_in": "r²SCAN", "starting_structure": "a calculated one from the Alexandria database"}, "values": {"sites": {"Sn": {"isomer_shift_mm_per_s": 2.17, "quadrupole_splitting_mm_per_s": -0.36, "Vzz_1e21_V_per_m2": 4.09, "asymmetry": 0.62, "Vzz_axis": "at 15° to its shortest bond (to Au)"}}}, "ground_state": {"method": "r²SCAN", "program": "dft", "energy_above_hull_meV_per_atom": 42, "magnetic_order": "none"}, "notes_on_the_results": {"notes": ["By Löwdin's projections, Sn's valence shell holds 1.65 s and 2.70 p electrons, of which the p orbital along the axis of Vzz holds 0.87 electrons, and the two across it 0.91 each on average. These counts move charge from anions to cations, so they compare only between sites with like neighbours, and to about 0.03 electron. In our tests an imbalance of under 0.2 electron followed the gradient poorly. In a few test crystals an s electron was worth about +3.6 mm/s of shift, and a p electron −0.4."]}, "run_times": {"this_property": ["r²SCAN single point with electric field gradients, 2 runs (12 atoms): 20 s (7×7×7 k-mesh) and 65 s (792 k-points) on 16 vCPUs.", "r²SCAN single point (12 atoms, 7×7×7 k-mesh): 27 s on 16 vCPUs (AMD EPYC).", "Together these used 30 vCPU-minutes."]}}